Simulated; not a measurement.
{"formula": "CsCa(NO2)3", "space_group": "R3", "property": "dielectric response", "method": {"name": "r²SCAN perturbation theory, at 0 K", "program": "dft", "known_error": "In our tests against measurements, in r²SCAN, electronic permittivities of main-group and closed-shell compounds were typically 4% too high (65 crystals), and static ones under 20 were 4% off (85, mostly measured at room temperature)."}, "notes": ["The indices and the reflectance, at normal incidence, hold well below the gap and above the vibrations, and the polarisability is by Clausius and Mossotti's relation. A single permittivity is a mean over directions, and the single index and the reflectance follow from the mean electronic permittivity. The principal indices are listed lowest first, and the birefringence is their spread.", "Tensors have x along a and y in the plane of a and b, and a Born tensor is that of the atom at its site's listed position, with a row for each direction of the field. An element's sites are numbered in the structure's order.", "The listed frequencies are harmonic, at Γ and transverse, with each degenerate set given once. Stability away from Γ wasn't calculated.", "The static permittivity is for a cell that keeps its shape, so it leaves out any part from a piezoelectric strain.", "The remaining notes are on the crystal's structure and ground state.", "The gap in r²SCAN is typically 20 to 30% too narrow, by our tests."], "values": {"static_permittivity": 5.01, "electronic_permittivity": 2.5, "ionic_permittivity": 2.51, "refractive_index": 1.58, "principal_refractive_indices": [1.576, 1.576, 1.59], "birefringence": 0.015, "reflectance_below_the_gap": 0.051, "electronic_polarisability_Å3_per_formula_unit": 13.4, "static_permittivity_tensor": [[5.04, 0, 0], [0, 5.04, 0], [0, 0, 4.97]], "electronic_permittivity_tensor": [[2.48, 0, 0], [0, 2.48, 0], [0, 0, 2.53]], "born_charges_e": [{"site": "Cs", "mean": 1.38, "tensor": [[1.37, 0, 0], [0, 1.37, 0], [0, 0, 1.4]]}, {"site": "Ca", "mean": 2.13, "tensor": [[2.14, -0.01, 0], [0.01, 2.14, 0], [0, 0, 2.1]]}, {"site": "N", "mean": 0.88, "tensor": [[1.37, 0.58, 0.99], [0.62, 0.32, 0.68], [0.97, 0.74, 0.96]]}, {"site": "O1", "mean": -1.03, "tensor": [[-1.73, 0.04, -0.06], [-0.48, -0.6, -0.22], [-0.76, -0.22, -0.75]]}, {"site": "O2", "mean": -1.03, "tensor": [[-1.03, -0.11, 0.87], [0.36, -0.68, -0.36], [0.59, 0.3, -1.37]]}], "infrared_active_frequencies_cm-1": [72, 77, 92, 92, 117, 125, 151, 155, 174, 175, 247, 257, 346, 353, 843, 846, 1279, 1280, 1376, 1380], "permittivity_that_each_adds": [0.59, 0.35, 0.03, 0.16, 0.06, 0.01, 0.27, 0.12, 0.01, 0.01, 0.48, 0.22, 0.0, 0.01, 0.0, 0.0, 0.11, 0.06, 0.0, 0.0], "other_optical_frequencies_cm-1": [], "highest_polar_longitudinal_frequency_cm-1": 1384}, "structure": {"cell": {"a": 7.803, "c": 9.616}, "sites": [["Cs", "3a", 0, 0, 0], ["Ca", "3a", 0, 0, 0.4661], ["N", "9b", 0.1744, 0.7939, 0.3122], ["O", "9b", 0.0088, 0.7756, 0.2835], ["O", "9b", 0.104, 0.3608, 0.4178]], "relaxed_in": "r²SCAN", "starting_structure": "a calculated one from the Materials Project"}, "ground_state": {"method": "r²SCAN", "program": "dft", "energy_above_hull_meV_per_atom": 108, "magnetic_order": "none"}, "notes_on_the_results": {"notes": ["Of the 2.51 that the ions add to the mean permittivity, 0.59 comes from the vibration at 72 cm⁻¹ (kinetic energy 48% Cs, 30% O and 12% Ca), 0.48 from that at 247 cm⁻¹ (54% Ca, 35% O and 11% N) and 0.35 from that at 77 cm⁻¹ (55% Cs, 21% O and 13% Ca). The polar vibrations' mean frequency, weighted by what each adds and taken over inverse squares, is 105 cm⁻¹.", "The lowest optical vibration's kinetic energy is 48% Cs, 30% O and 12% Ca, and the highest one's 55% N and 45% O."]}, "run_times": {"this_property": ["r²SCAN DFPT Γ-point phonons, permittivity and Born charges with their ground state (11 atoms, 54 k-points, further k-points of its own for the field's response): 15 s on 16 vCPUs (AMD EPYC)."]}}